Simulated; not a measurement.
{"formula": "Cu2CoSnS4", "space_group": "I-42m", "property": "surface energy and band edges", "of": {"face": "(1 0 1)", "terminations": ["half a plane of Sn, with S at 0.63 Å beneath it as cut", "half a plane of Sn, with S at 0.63 Å beneath it as cut"]}, "method": {"name": "r²SCAN on a slab, with HSE06 for the band edges that are marked so", "program": "dft"}, "notes": ["Those differ slightly, which adds to the error of any difference between the runs, and can by itself fail a check.", "The cut leaves half of one plane on each side, and a face that ends in a whole plane can have very different values.", "The cut breaks 6.2 Cu–S (2.29 Å) and 6.2 Sn–S (2.45 Å) bonds per nm², for the two new faces together.", "The slab's two sides end in the same planes, but their atoms may lie differently, so its energy and stress are their means, and any pair of numbers has one for each.", "The slab is bare and stoichiometric. A learned potential (PET-OMat) chose its cut and starting positions, from which r²SCAN relaxed it, with its middle held.", "The values leave out spin–orbit coupling.", "The remaining notes are on the crystal's structure and ground state.", "r²SCAN can choose the wrong magnetic order, or give one to a crystal that really has none."], "caution": "Some of these results are doubtful; see the notes after them.", "structure": {"cell": {"a": 5.382, "c": 10.712}, "sites": [["Cu", "4d", 0, 0.5, 0.25], ["Co", "2a", 0, 0, 0], ["Sn", "2b", 0, 0, 0.5], ["S", "8i", 0.2369, 0.2369, 0.1315]], "relaxed_in": "r²SCAN", "starting_structure": "a measured one from the Crystallography Open Database", "slab": {"atoms": 96, "thickness_A": 28.9, "surface_cell": {"a": 6.57, "b": 10.05, "gamma": 102.4}}}, "values": {"mean_surface_energy_J_per_m2": null, "ionisation_energy_eV": null, "electron_affinity_eV": null}, "ground_state": {"method": "r²SCAN", "program": "dft", "energy_above_hull_meV_per_atom": 0, "magnetic_order": "antiferromagnetic"}, "notes_on_the_results": {"notes": ["The slab, or the cell that it's set against, may not have kept the crystal's state of spins and orbitals, since the slab has under a quarter of that cell's gap. So its figures are unreliable, and none is given as a value.", "The remaining notes are on the crystal's structure and ground state.", "Without a U, the gap in r²SCAN of a compound with moments on an open d shell can be several times too narrow."], "on_the_method": {"known_error": "None applies, since it gives no value."}}, "run_times": {"this_property": ["The learned potential PET-OMat, first guess at the structure, which DFT may not use (16 atoms): 11 s on 4 vCPUs (AMD EPYC).", "The learned potential PET-OMat, screening and relaxations of candidate slabs, 5 runs: from 47 s (at most 96 atoms, 1 face) to 5.3 min (at most 96 atoms, 12 faces) on 16 vCPUs, summing to 9.8 min.", "r²SCAN single point, 12 runs (spin-polarised): from 24 s (32 atoms, 6 k-points, cell with vacuum) to 9.9 min (48 atoms, 45 k-points, cell with vacuum) on 16 vCPUs, summing to 46 min.", "r²SCAN single point, 5 runs (spin-polarised, cell with vacuum): from 6.9 min to 12 min (both of those: 80 atoms, 45 k-points) on 32 vCPUs (AMD EPYC), summing to 48 min.", "r²SCAN single point, 2 runs (spin-polarised): 50 s (16 atoms, 126 k-points) and 2.9 min (32 atoms, 18 k-points, cell with vacuum) on 4 vCPUs.", "r²SCAN single point (16 atoms, 810 k-points, spin-polarised): 9 s on one H100 GPU.", "r²SCAN relaxation in a fixed cell, 6 runs (spin-polarised, cell with vacuum): from 37 s (32 atoms, 15 k-points, 5 steps) to 6.0 min (48 atoms, 18 k-points, 6 steps) on 16 vCPUs (AMD EPYC), summing to 15 min.", "r²SCAN single point with band energies, 2 runs (spin-polarised): 11 s (16 atoms, 64 k-points, bands at 1 k-point) and 2.6 min (48 atoms, 18 k-points, bands at 18 k-points, cell with vacuum) on 16 vCPUs (AMD EPYC).", "r²SCAN single point with band energies (16 atoms, 24 k-points, bands at 1 k-point, spin-polarised): 26 s on 4 vCPUs (AMD EPYC).", "HSE06 single point with band energies (16 atoms, 24 k-points, bands at 7 k-points, spin-polarised): 1.9 min on 16 vCPUs (AMD EPYC).", "HSE06 single point (32 atoms, 6 k-points, spin-polarised, cell with vacuum): 41 min on 16 vCPUs (AMD EPYC).", "HSE06 single point (48 atoms, 8 k-points, spin-polarised, cell with vacuum): 7.2 h on 32 vCPUs (AMD EPYC).", "r²SCAN relaxation in a fixed cell, 2 runs (80 atoms, 18 k-points, spin-polarised, cell with vacuum, 4 steps): 3.2 to 4.2 h each on 16 vCPUs (AMD EPYC).", "HSE06 single point, 3 runs (spin-polarised, cell with vacuum): from 8.1 min (32 atoms, 16 k-points) to 27 min (64 atoms, 8 k-points) on 16 vCPUs (AMD EPYC), summing to 53 min.", "HSE06 single point (64 atoms, 8 k-points, spin-polarised, cell with vacuum): 12 min on 32 vCPUs (AMD EPYC).", "HSE06 single point, with its SCF unconverged (48 atoms, 8 k-points, spin-polarised, cell with vacuum): 8.7 min on 32 vCPUs (AMD EPYC).", "r²SCAN single point, 15 runs (spin-polarised): from 25 s (16 atoms, 120 k-points) to 11 min (64 atoms, 54 k-points, cell with vacuum) on 16 vCPUs (AMD EPYC), summing to 68 min.", "r²SCAN single point, 3 runs (96 atoms, spin-polarised, cell with vacuum): from 10 min to 19 min (both of those: 54 k-points) on 32 vCPUs, summing to 44 min.", "r²SCAN relaxation in a fixed cell, 7 runs (spin-polarised, cell with vacuum): from 1.7 min (32 atoms, 20 k-points, 5 steps) to 7.3 min (64 atoms, 24 k-points, 5 steps) on 16 vCPUs (AMD EPYC), summing to 32 min.", "r²SCAN relaxation in a fixed cell, 2 runs (96 atoms, spin-polarised, cell with vacuum, 6 steps): 7.6 min (28 k-points) and 8.3 min (24 k-points) on 32 vCPUs (AMD EPYC).", "Together these used 490 vCPU-hours and 9 s of an H100.", "These runs were for 7 cuts of its faces together."]}}